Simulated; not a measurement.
{"formula": "Rb2LiEuBr6", "space_group": "Fm-3m", "property": "electric field gradients and quadrupole couplings", "method": {"name": "r²SCAN+rVV10", "program": "dft", "known_error": "In our tests on 74 crystals, none a known magnet or with a U, 83 quadrupole couplings lay typically 10% from the measured ones, but small ones can be far off, and in four salts with nearly degenerate d orbitals Fe's Mössbauer splittings were mostly 1.6 to 3 times too large."}, "notes": ["The gradients are for atoms at rest. Vzz is the tensor's principal value of largest size. A coupling is the size of eQVzz/h, for the isotope's tabulated quadrupole moment Q (Stone, IAEA, INDC(NDS)-0833, 2021).", "Spin–orbit coupling is left out, which can move the gradients at and beside Eu. In our tests it moved some heavy elements' by next to nothing, and Bi's in Bi₂Se₃ by over half.", "The gradients are those of the magnetic state, whose order, uneven filling of the orbitals or slight distortion can give a site a gradient or an asymmetry that the structure's symmetry forbids. Where it makes a site's atoms differ, the largest is given. An NQR line leaves out the hyperfine field of that order, which would split it.", "The remaining notes are on the crystal's structure and ground state.", "r²SCAN puts Eu's filled 4f levels too high, which narrows the gap of a compound of divalent Eu or closes it, and its volume can be 5% too small. It also binds trivalent Eu too weakly, by about 0.6 eV for each Eu atom beyond its usual error, in our test against measurement.", "Beside the open 4f shell of trivalent Ce, Eu or Yb, the gap in r²SCAN+rVV10 usually opens at the 4f levels, and was 4 to 8 times too narrow in our tests on five oxides.", "r²SCAN+rVV10 can choose the wrong magnetic order, or give one to a crystal that really has none."], "caution": "The crystal's structure or ground state is in some doubt; see the notes after the results.", "structure": {"cell": {"a": 10.948}, "sites": [["Rb", "8c", 0.25, 0.25, 0.25], ["Li", "4a", 0, 0, 0], ["Eu", "4b", 0.5, 0.5, 0.5], ["Br", "24e", 0.2429, 0, 0]], "relaxed_in": "r²SCAN+rVV10", "starting_structure": "a guess, made by putting other elements into another crystal's structure, and relaxing or resizing it with learned potentials"}, "values": {"sites": {"Rb": {"Vzz_1e21_V_per_m2": -0.198, "asymmetry": 0.0, "isotope": "87Rb", "quadrupole_coupling_size_MHz": 0.638, "highest_NQR_line_MHz": 0.319}, "Li": {"Vzz_1e21_V_per_m2": 0.0}, "Eu": {"Vzz_1e21_V_per_m2": null}, "Br": {"Vzz_1e21_V_per_m2": 9.05, "asymmetry": 0.26, "Vzz_axis": "at 16° to its shortest bond (to Li)", "isotope": "79Br", "quadrupole_coupling_size_MHz": 67.6, "highest_NQR_line_MHz": 34.2}}}, "ground_state": {"method": "r²SCAN+rVV10", "program": "dft", "energy_above_hull_meV_per_atom": 38, "magnetic_order": "antiferromagnetic", "kind_of_order_is_decided_in_this_method": false}, "notes_on_the_results": {"notes": ["In 10²¹ V/m², Vzz comes out as +0.56 (asymmetry 0.00) at Eu. That isn't given as a value, since the f shell isn't half full, and this calculation can't be relied on for which of its orbitals are filled.", "By Löwdin's projections, Br's p orbital along the axis of Vzz holds 1.78 electrons, and the two across it 1.88 each on average. These counts move charge from anions to cations, so they compare only between sites with like neighbours, and to about 0.03 electron. In our tests an imbalance of under 0.2 electron followed the gradient poorly.", "The remaining notes are on the crystal's structure and ground state.", "Its Eu has a moment of about 6 μB, which marks it as trivalent, or nearly so. The real trivalent ion has no moment in its ground state, since its orbital moment, which is left out here, cancels its spin. r²SCAN+rVV10 also puts its one empty majority-spin 4f level at or just above the Fermi level, which closes any real gap or makes it far too narrow.", "The magnetic order is undecided, since the lowest states are too close to rank with confidence. The spins lie 7.7 Å or more apart and hardly couple, so they would be paramagnetic at all but the lowest temperatures.", "A distortion to a lower symmetry strains the crystal by up to 1.6% and shifts atoms by up to 0.02 Å, which is averaged out in the structure that is given."]}, "run_times": {"this_property": ["r²SCAN+rVV10 single point with electric field gradients (20 atoms, 64 k-points, spin-polarised): 33 s on 16 vCPUs (Intel Xeon).", "r²SCAN+rVV10 single point (20 atoms, 64 k-points, spin-polarised): 43 s on 16 vCPUs (Intel Xeon).", "Together these used 20 vCPU-minutes."]}}